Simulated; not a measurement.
{"formula": "ZrFeAl5", "space_group": "P4/mmm", "property": "electric field gradients and quadrupole couplings", "method": {"name": "r²SCAN", "program": "dft", "known_error": "In our tests on 74 crystals, none a known magnet or with a U, 83 quadrupole couplings lay typically 10% from the measured ones, but small ones can be far off, and in four salts with nearly degenerate d orbitals Fe's Mössbauer splittings were mostly 1.6 to 3 times too large."}, "notes": ["The gradients are for atoms at rest. Vzz is the tensor's principal value of largest size. A coupling is the size of eQVzz/h, for the isotope's tabulated quadrupole moment Q (Stone, IAEA, INDC(NDS)-0833, 2021). A site's number counts its element's sites in the structure's order.", "The gradients are those of the magnetic state, whose order, uneven filling of the orbitals or slight distortion can give a site a gradient or an asymmetry that the structure's symmetry forbids. Where it makes a site's atoms differ, the largest is given. An NQR line leaves out the hyperfine field of that order, which would split it.", "The remaining notes are on the crystal's structure and ground state.", "r²SCAN puts the magnetic metals Cr, Fe and Co too low in energy beside many of their compounds, so one that has been made can seem unstable, most of all where that element is among its competing phases.", "r²SCAN can give a metal moments that are too large, or that the real one lacks, and can choose the wrong order."], "caution": "Some of these results are doubtful; see the notes after them.", "values": {"sites": {"Zr": {"Vzz_1e21_V_per_m2": -3.26, "asymmetry": 0.0, "isotope": "91Zr", "quadrupole_coupling_size_MHz": 13.9, "highest_NQR_line_MHz": 4.16}, "Fe": {"Vzz_1e21_V_per_m2": 2.26, "asymmetry": 0.0}, "Al1": {"Vzz_1e21_V_per_m2": 1.92, "asymmetry": 0.0, "Vzz_axis": "along c", "isotope": "27Al", "quadrupole_coupling_size_MHz": 6.8, "highest_NQR_line_MHz": 2.04}, "Al2": {"Vzz_1e21_V_per_m2": 4.07, "asymmetry": 0.53, "Vzz_axis": "at right angles to c", "isotope": "27Al", "quadrupole_coupling_size_MHz": 14.4, "highest_NQR_line_MHz": 4.13}}}, "structure": {"cell": {"a": 4.101, "c": 6.743}, "sites": [["Zr", "1a", 0, 0, 0], ["Fe", "1b", 0, 0, 0.5], ["Al", "1c", 0.5, 0.5, 0], ["Al", "4i", 0, 0.5, 0.3072]], "relaxed_in": "r²SCAN", "starting_structure": "a calculated one from the Open Quantum Materials Database"}, "ground_state": {"method": "r²SCAN", "program": "dft", "energy_above_hull_meV_per_atom": 21, "magnetic_order": "antiferromagnetic"}, "notes_on_the_results": {"notes": ["By Löwdin's projections, Al1's p orbital along the axis of Vzz holds 0.69 electrons, and the two across it 0.77 each on average; Al2's p orbital along the axis of Vzz holds 0.59 electrons, and the two across it 0.80 each on average. These counts move charge from anions to cations, so they compare only between sites with like neighbours, and to about 0.03 electron. In our tests such counts followed large changes of a gradient, but not always those of about 10%.", "At Zr and Fe, a coarser mesh of k-points may change the gradient by up to a quarter, or by 0.04 × 10²¹ V/m² where it is small."]}, "run_times": {"this_property": ["r²SCAN single point with electric field gradients, 2 runs (14 atoms, spin-polarised): 23 s (392 k-points) and 43 s (864 k-points) on 16 vCPUs (AMD EPYC).", "r²SCAN single point (14 atoms, 392 k-points, spin-polarised): 26 s on 16 vCPUs (AMD EPYC).", "Together these used 25 vCPU-minutes."]}}